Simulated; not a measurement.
{"material": "an amorphous solid of 15.0% Ga, 25.0% Ge, 60.0% Se by atoms", "nominal_atomic_percent": {"Ga": 15.0, "Ge": 25.0, "Se": 60.0}, "how_its_cells_were_made": "A learned potential (a NEP) cooled 6 melts of about 100 atoms (starting temperature 1200 K) at 0.7 K/ps, under 0.3 GPa, and another, PET-MAD, annealed them. VASP, in r²SCAN+rVV10 without spin, then relaxed each glass's atoms and volume at 0 K. The melts were cooled under a load, which was chosen to bring six trial glasses near their measured densities. So fast a quench leaves more disorder than a real glass has, and the composition may really crystallise or unmix.", "cell": "Number 3 of 6. One cell's values scatter about the glass's.", "atoms_in_the_cell": {"Ga": 14, "Ge": 24, "Se": 58}, "structure": {"method": "A learned potential's quench, last relaxed in r²SCAN+rVV10 by our DFT code.", "cubic_cell_side_angstrom": 13.784, "positions_angstrom": {"Ga": [[3.98, 0.6, 9.41], [11.65, 10.6, 7.47], [3.55, 6.4, 0.71], [9.29, 8.5, 1.85], [6.98, 6.5, 9.3], [8.3, 11.41, 9.45], [10.66, 0.37, 9.17], [2.34, 11.23, 10.12], [1.31, 9.81, 6.57], [7.17, 6.74, 12.79], [10.96, 1.39, 3.41], [4.06, 13.78, 12.71], [2.2, 2.32, 6.38], [4.59, 10.6, 7.07]], "Ge": [[11.71, 13.29, 5.72], [11.91, 3.52, 10.75], [7.98, 9.7, 6.8], [8.33, 13.1, 4.67], [4.86, 0.14, 5.7], [8.71, 6.17, 5.59], [0.79, 12.33, 13.2], [1.63, 2.74, 10.37], [7.94, 3.6, 11.13], [1.82, 5.57, 6.13], [11.64, 7.68, 5.65], [0.23, 6.25, 12.43], [8.74, 13.67, 12.08], [6.72, 5.54, 2.66], [13.05, 4.23, 3.86], [8.08, 0.45, 0.61], [5.33, 1.57, 2.05], [0.46, 8.67, 11.91], [4.34, 4.32, 8.93], [12.31, 10.3, 0.17], [2.38, 5.23, 3.57], [5.8, 9.05, 1.92], [2.74, 9.22, 3.75], [10.69, 6.48, 12.47]], "Se": [[3.87, 4.03, 6.33], [6.23, 10.06, 8.73], [9.92, 1.14, 5.63], [9.6, 13.34, 2.31], [8.93, 6.45, 0.71], [2.68, 0.52, 4.9], [5.85, 13.18, 0.64], [2.51, 11.68, 7.72], [11.0, 0.03, 11.5], [7.92, 4.32, 8.91], [5.17, 8.0, 13.59], [6.23, 4.61, 12.4], [12.51, 5.86, 0.33], [11.55, 9.22, 2.04], [0.78, 10.39, 4.3], [4.44, 12.36, 10.77], [2.43, 5.37, 12.65], [13.67, 2.4, 11.94], [10.08, 3.78, 12.37], [10.98, 3.67, 2.86], [1.96, 7.39, 2.28], [3.85, 2.13, 11.37], [8.68, 13.32, 8.14], [2.33, 13.62, 0.58], [1.86, 4.78, 9.31], [11.97, 9.56, 11.7], [5.59, 1.04, 7.75], [5.48, 11.7, 5.2], [13.4, 9.03, 8.01], [4.34, 4.6, 2.18], [7.15, 7.35, 6.96], [11.29, 2.66, 8.66], [7.75, 10.29, 1.55], [0.54, 12.58, 10.9], [1.03, 3.64, 2.41], [13.07, 0.41, 4.03], [12.53, 12.9, 7.96], [5.84, 7.63, 3.75], [0.1, 3.62, 6.13], [12.72, 5.77, 10.37], [6.52, 1.19, 4.3], [7.5, 4.39, 4.74], [1.71, 1.1, 8.57], [10.68, 5.65, 6.72], [3.4, 8.5, 6.03], [9.36, 8.08, 4.29], [13.14, 6.57, 4.04], [8.02, 11.44, 11.81], [11.08, 11.1, 5.18], [2.38, 8.92, 10.59], [7.22, 1.33, 10.95], [0.98, 9.94, 0.18], [4.62, 6.69, 9.25], [4.0, 10.56, 2.26], [7.5, 2.6, 1.27], [8.14, 7.8, 10.94], [12.55, 12.63, 0.57], [9.79, 9.59, 8.66]]}}, "density": {"method": "The volume that VASP's r²SCAN+rVV10 gave after the learned potential's quench.", "known_error": "It was about 4% under the measured density in 32 chalcogenide glasses and films.", "g_per_cm3": 4.63}, "thermal_conductivity": {"method": "Calculated by the harmonic theory of Allen and Feldman, in r²SCAN+rVV10 without spin, by our plane-wave PAW DFT code. That relaxed the cell's atoms again at its volume, to 0.003 eV/Å, and found its force constants by perturbation theory, at 420 eV and Γ. They were interpolated to 4×4×4 wavevectors, with the long-ranged forces of the Born charges. A mode's diffusivity sums its couplings to the others by the heat flux, and we gave that sum's delta function a Gaussian's standard deviation of 0.46 meV, which is four spacings of the lower half of the modes. The modes have Bose–Einstein statistics, and the structure is frozen at every temperature. Anharmonicity, the long free paths of sound waves, any electrons' heat and a film's interfaces are left out.", "known_error": "It usually reads low, and it failed its check on changes. For about 35 chalcogenide glasses and films at room temperature, it gave a median of about 0.75 of the measured value, and 0.6 to 1.15 for eight in ten. Most bulk selenides read about 0.7, as did Ge₂Sb₂Te₅, the best-measured film, while one laboratory's films and two Te-rich glasses mostly read high. It followed the changes among bulk Ge–Ga–Se glasses, but among like tellurides it did worse than assuming none. Other temperatures are unchecked, and many such glasses soften or crystallise below 600 K.", "at_300_k_w_per_m_k": 0.202, "along_x_y_and_z_at_300_k_w_per_m_k": [0.243, 0.17, 0.192], "by_temperature_w_per_m_k": {"100 K": 0.175, "150 K": 0.19, "200 K": 0.196, "250 K": 0.2, "300 K": 0.202, "400 K": 0.204, "500 K": 0.205, "600 K": 0.205}}, "dielectric_response": {"method": "Perturbation theory in r²SCAN+rVV10 by our DFT code, on one shifted k-point, with the ions' part from the harmonic modes at Γ. One soft mode can dominate that part in a cell.", "known_error": "These weren't checked against measurements, and defect levels in a quenched cell's gap can inflate them. In 99 chalcogenide cells the electronic constant was a median 6% above that of a method in VASP, and the static one 9%.", "electronic_dielectric_constant": 7.61, "static_dielectric_constant": 12.0, "mean_born_charges_e": {"Ga": 2.54, "Ge": 2.35, "Se": -1.59}}, "run_times": ["r²SCAN+rVV10 relaxation, perturbation theory with a field and Allen–Feldman sums in our DFT code (96 atoms): 2,892 s on 16 vCPUs (AMD EPYC)."]}